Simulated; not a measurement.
{"formula": "Ba2Hf3Se8", "space_group": "C2/m", "property": "large polarons", "method": {"name": "r²SCAN+rVV10, by Fröhlich's model and Feynman's solution of it, from the band masses, the Born charges and the vibrations at Γ, with the response to a field in r²SCAN", "program": "dft", "known_error": "In our tests on six simple semiconductors and halides, the electrons' coupling lay within 20% of the value that follows from measurements in five (listed by Devreese, arXiv:cond-mat/0004497) and was half of it in CuCl (whose measured phonon we took from memory), and holes, edges of d or f bands and compounds of Pb, Bi or Po weren't tested."}, "notes": ["Spin–orbit coupling is left out. Where an edge is made of the levels of Hf or Se, other than s levels, it can change that carrier's mass severalfold, and the other values change with the mass.", "Masses are in electron masses, at the polar phonons' energy from each band edge, and α is the Fröhlich coupling. The model leaves out short-range forces, which can trap a carrier whatever its α.", "Here k is in the reciprocal vectors of the cell that is given.", "The remaining notes are on the crystal's structure and ground state.", "The gap in r²SCAN+rVV10 is typically 20 to 30% too narrow, by our tests.", "With spin–orbit coupling a gap in r²SCAN+rVV10 is usually too narrow, so it needn't be nearer the real one than the gap without."], "caution": "Some of these results are doubtful; see the notes after them.", "structure": {"cell": {"a": 15.482, "b": 7.836, "c": 6.819, "beta": 107.66}, "sites": [["Ba", "4i", 0.2588, 0, 0.8266], ["Hf", "2a", 0, 0, 0], ["Hf", "4h", 0, 0.2612, 0.5], ["Se", "4i", 0.1001, 0, 0.3955], ["Se", "4i", 0.3896, 0, 0.5417], ["Se", "8j", 0.0988, 0.238, 0.8941]], "relaxed_in": "r²SCAN+rVV10", "starting_structure": "a calculated one from the Alexandria database"}, "values": {"electron_frohlich_coupling": null, "electron_polaron_binding_meV": null, "electron_polaron_mass_m_e": null, "hole_frohlich_coupling": null, "hole_polaron_binding_meV": null, "hole_polaron_mass_m_e": null, "mean_longitudinal_polar_phonon_meV": 23}, "ground_state": {"method": "r²SCAN+rVV10", "program": "dft", "energy_above_hull_meV_per_atom": 75, "magnetic_order": "none"}, "notes_on_the_results": {"notes": ["ε∞ is 6.60 and ε₀ is 19.3, and 1/ε∞ − 1/ε₀, as a mean over directions, is 0.0985. The longitudinal polar modes that screen most lie between 16 and 29 meV.", "Electrons, at Γ: the conductivity mass is 0.62, and α uses ⟨√m⟩² = 0.92. Summed over the polar modes, α is 2.31, and with a mean phonon of 23 meV the length √(ħ/2mω) is 13.4 Å. The polaron is bound by 55.3 meV, and its mass is 1.3. With the band's anisotropy, the coupling is taken to add to the polaron's mass as α = 3.33 would in a round band. By direction and band, the masses run from about 0.25 to 4.2 or more, so one mass stands for them only roughly. None of these numbers for the electrons counts as a value, since in r²SCAN+rVV10 another valley at a point near k = (0, 0.14, 0.5), or a flat stretch of the band, lies within 0.05 eV of their edge, and the model leaves that out.", "Holes, at a point near k = (0.6, 0, −0.05): the conductivity mass is 0.66, and α uses ⟨√m⟩² = 0.94. Summed over the polar modes, α is 2.34, and with a mean phonon of 23 meV the length √(ħ/2mω) is 13.3 Å. The polaron is bound by 55.8 meV, and its mass is 1.4. With the band's anisotropy, the coupling is taken to add to the polaron's mass as α = 3.39 would in a round band. By direction and band, the masses run from about 0.26 to 3.7 or more, so one mass stands for them only roughly. None of these numbers for the holes counts as a value, since in r²SCAN+rVV10 another valley at the zone-boundary point k = (0.5, 0.5, −0.5), or a flat stretch of the band, lies within 0.05 eV of their edge, and the model leaves that out."]}, "run_times": {"this_property": ["r²SCAN+rVV10 finite-difference Γ-point phonons with their ground state (13 atoms, 48 k-points): 5.4 min on 16 vCPUs (Intel Xeon).", "r²SCAN DFPT permittivity and Born charges with their ground state (13 atoms, 48 k-points, further k-points of its own for the field's response): 5.8 min on 16 vCPUs (Intel Xeon).", "r²SCAN+rVV10 single point with band energies, 5 runs (13 atoms, 30 k-points): from 12 s (bands at 32 k-points) to 44 s (bands at 22 k-points) on 16 vCPUs (Intel Xeon), summing to 2.2 min.", "r²SCAN+rVV10 single point with band energies, 2 runs (13 atoms, 30 k-points): 24 s (bands at 1 k-point) and 35 s (bands at 15 k-points) on 4 vCPUs (Intel Xeon).", "Together these used 3.6 vCPU-hours."]}}